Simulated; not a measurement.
{"material": "amorphous Si₄₃B₄₀P₁₇ oxide", "family": "silicate glasses and oxynitrides", "design": {"base": "Si", "second": "P", "second_percent": 17, "third": "B", "third_percent": 40, "fourth": null, "fourth_percent": 0, "nitrogen": 0}, "nominal_atomic_percent": {"B": 13.86, "O": 65.34, "P": 5.89, "Si": 14.9}, "method": "One cell of this glass, which learned potentials quenched from the melt and DFT then relaxed. One cell's values scatter about the glass's. Springs kept the hot anions from pairing. So fast a quench leaves more disorder than a real glass has, and the composition may really crystallise or unmix. VASP then calculated the cells in r²SCAN+rVV10 at one k-point, without spin. A cell counts as relaxed if no force is over 0.15 eV/Å. A learned potential proposes how the ions follow a strain or a field, and directions in which it slides are pinned. That can leave one cell's modulus a fifth too high. The moduli are Voigt's averages, an upper bound. Neighbours are counted within 1.32 times the cation's usual distance to its three nearest anions, and their means are over the cations. The mean bond length averages each kind of bond's median. The formation energy is from the elements' crystals and molecules, whose runs had their own cutoff and k-meshes, with no correction. The electrons' responses are plain r²SCAN's. The spectrum is of independent electrons on a finer mesh, with the empty bands raised by HSE06's shift. Tauc's line is fitted where α is 30,000 to 200,000 per cm, and no gap is given where it ends well below the cells' lowest transitions. The index is at 633 nm, from ε∞ in a finite field, with that spectrum's dispersion.", "check_against_measurements": {"summary": "Against measurements on dense films and bulk glasses of oxides and oxynitrides, this method's mean error, and its root-mean-square error in a change, were: density 1% low and 5% (45 cases); Young's modulus 18% low and 21% (29 cases); index 1% high and 3% (34 cases); dielectric constant κ 3% low and 37% (76 cases); Tauc gap 13% low and 23% (31 cases, and 1 with no value). Over amorphous materials of all sorts, they were 1% high and 2% for 50 bond lengths, and 1% high and 13% for 53 coordination numbers. No formation energy or thermal conductivity was compared.", "properties": {"density": {"bar": "met", "least_change_taken_as_resolved": "12%"}, "Young's modulus": {"bar": "missed, with an error in a change of 21% (23% among films), against a bar of 11% and 64% for predicting no change", "least_change_taken_as_resolved": "26%"}, "refractive index": {"bar": "missed, with an error in a change of 4.1% among films, against a bar of 3.5% and 19% for predicting no change", "least_change_taken_as_resolved": "7%"}, "dielectric constant κ": {"bar": "missed, with an error in a change of 37% (45% among films), against a bar of 15% and 90% for predicting no change", "least_change_taken_as_resolved": "57%"}, "Tauc gap": {"bar": "missed, with an error in a change of 23%, against a bar of 9% and 39% for predicting no change", "least_change_taken_as_resolved": "26%"}, "mean bond length": {"bar": "missed, with an error in a change of 2.7% among films, against a bar of 2% and 22% for predicting no change", "least_change_taken_as_resolved": "4%"}, "mean coordination number": {"bar": "missed, with an error in a change of 13% (15% among films), against a bar of 10% and 69% for predicting no change", "least_change_taken_as_resolved": "17%"}}}, "atoms_in_the_cell": {"B": 14, "O": 66, "P": 6, "Si": 15}, "density_g_per_cm3": 1.98, "youngs_modulus_gpa": 35.007, "mean_coordination": 3.629, "mean_bond_length_angstrom": 1.517, "formation_energy_ev_per_atom": -2.646, "static_dielectric_constant": 3.521, "refractive_index": 1.438, "tauc_gap_ev": 6.807, "bulk_modulus_gpa": 21.779, "shear_modulus_gpa": 14.206, "electronic_dielectric_constant": 2.045, "hse06_gap_between_levels_at_gamma_ev": 6.448, "failures": [], "structure_from_the_learned_potential": {"cubic_cell_side_angstrom": 11.456, "positions_angstrom": {"B": [[1.534, 5.413, 10.793], [6.827, 0.982, 4.736], [9.343, 4.439, 6.249], [10.417, 0.394, 4.341], [0.001, 11.445, 6.432], [6.488, 0.341, 2.286], [6.613, 9.664, 1.077], [2.438, 7.017, 0.966], [3.094, 11.171, 10.605], [7.859, 3.51, 8.135], [10.923, 10.164, 1.419], [5.801, 3.694, 9.642], [4.458, 4.03, 4.949], [7.401, 7.241, 8.513]], "O": [[8.972, 0.32, 9.842], [11.389, 10.891, 9.61], [3.196, 9.512, 2.487], [7.76, 8.644, 0.992], [5.41, 8.935, 1.245], [5.92, 1.017, 1.233], [7.709, 6.877, 9.764], [10.439, 11.143, 0.589], [8.42, 4.38, 7.265], [1.865, 4.172, 10.262], [10.406, 10.625, 6.801], [6.576, 1.326, 10.127], [5.593, 3.974, 10.948], [8.193, 3.605, 3.577], [2.382, 10.64, 0.175], [4.718, 3.178, 8.91], [5.609, 3.495, 4.304], [5.976, 7.242, 5.903], [7.896, 4.82, 0.053], [9.868, 1.458, 3.688], [3.565, 3.454, 1.996], [4.339, 5.472, 4.879], [5.898, 6.241, 0.655], [4.12, 5.405, 8.041], [2.536, 3.376, 7.815], [9.715, 5.692, 5.867], [3.86, 7.739, 7.192], [0.596, 6.191, 10.17], [6.385, 3.989, 1.799], [9.739, 5.207, 9.751], [3.187, 3.423, 4.528], [3.547, 7.055, 1.74], [9.834, 10.592, 4.273], [3.298, 7.197, 9.619], [1.174, 3.073, 3.048], [0.856, 1.922, 9.256], [8.214, 2.206, 8.235], [10.681, 6.902, 7.984], [6.699, 5.803, 3.768], [6.063, 7.625, 8.359], [1.682, 8.162, 0.775], [6.64, 10.396, 11.276], [9.962, 8.265, 5.746], [2.518, 11.326, 9.373], [6.917, 4.064, 8.972], [0.106, 4.287, 8.294], [4.342, 0.188, 10.729], [9.437, 7.008, 0.218], [6.035, 0.18, 5.522], [6.673, 1.097, 3.411], [2.09, 5.79, 0.494], [7.082, 11.288, 8.022], [4.618, 3.558, 6.427], [0.651, 10.241, 2.053], [0.008, 0.595, 5.209], [9.45, 9.273, 10.596], [7.958, 9.884, 5.995], [1.012, 0.218, 7.294], [10.218, 8.951, 1.503], [5.494, 9.535, 6.856], [1.814, 6.341, 7.622], [9.809, 3.346, 5.596], [6.9, 10.517, 2.229], [7.855, 1.648, 5.352], [8.202, 7.336, 7.44], [4.971, 7.88, 3.697]], "P": [[2.61, 3.321, 3.09], [3.081, 6.705, 8.262], [5.357, 8.026, 7.051], [3.981, 3.89, 7.742], [6.375, 4.877, 0.537], [9.144, 8.501, 0.469]], "Si": [[4.357, 8.354, 2.271], [1.312, 3.429, 8.938], [11.102, 5.7, 8.967], [8.952, 2.525, 4.499], [1.068, 0.349, 8.9], [2.022, 9.639, 1.386], [9.654, 7.041, 6.752], [6.688, 10.651, 6.604], [7.702, 0.908, 9.053], [5.441, 6.555, 4.465], [8.672, 5.949, 10.656], [10.06, 10.825, 10.492], [6.706, 4.208, 3.386], [9.536, 9.818, 5.679], [5.851, 0.337, 11.227]]}}, "structure_relaxed_by_dft": {"cubic_cell_side_angstrom": 11.502, "positions_angstrom": {"B": [[1.572, 5.467, 10.808], [6.821, 0.989, 4.754], [9.37, 4.453, 6.275], [10.441, 0.412, 4.37], [11.471, 0.012, 6.48], [6.49, 0.366, 2.294], [6.641, 9.722, 1.096], [2.479, 7.064, 0.955], [3.092, 11.238, 10.657], [7.899, 3.494, 8.172], [10.975, 10.19, 1.427], [5.828, 3.686, 9.671], [4.473, 4.065, 4.986], [7.449, 7.262, 8.538]], "O": [[8.982, 0.3, 9.902], [11.416, 10.971, 9.663], [3.217, 9.561, 2.494], [7.806, 8.714, 1.008], [5.453, 8.977, 1.284], [5.936, 1.034, 1.221], [7.751, 6.898, 9.79], [10.479, 11.171, 0.603], [8.472, 4.376, 7.316], [1.897, 4.223, 10.269], [10.432, 10.666, 6.828], [6.588, 1.317, 10.148], [5.627, 3.954, 10.986], [8.188, 3.613, 3.58], [2.39, 10.693, 0.181], [4.738, 3.192, 8.933], [5.618, 3.525, 4.325], [6.019, 7.254, 5.916], [7.905, 4.85, 0.037], [9.872, 1.464, 3.704], [3.589, 3.652, 2.077], [4.351, 5.504, 4.914], [5.881, 6.245, 0.596], [4.13, 5.421, 8.114], [2.551, 3.402, 7.847], [9.742, 5.713, 5.905], [3.912, 7.736, 7.199], [0.616, 6.234, 10.19], [6.407, 4.03, 1.79], [9.793, 5.243, 9.815], [3.202, 3.425, 4.582], [3.577, 7.102, 1.752], [9.888, 10.637, 4.292], [3.282, 7.259, 9.613], [1.366, 2.628, 3.06], [0.856, 1.958, 9.305], [8.245, 2.185, 8.266], [10.731, 6.923, 8.012], [6.691, 5.83, 3.757], [6.104, 7.627, 8.368], [1.726, 8.212, 0.761], [6.653, 10.448, 11.33], [10.005, 8.301, 5.774], [2.503, 11.407, 9.429], [6.951, 4.041, 9.006], [0.108, 4.32, 8.331], [4.349, 0.194, 10.779], [9.44, 7.048, 0.229], [6.056, 0.171, 5.559], [6.624, 1.113, 3.432], [2.146, 5.843, 0.456], [7.114, 11.309, 8.053], [4.637, 3.609, 6.466], [0.661, 10.259, 2.056], [11.463, 0.633, 5.261], [9.498, 9.308, 10.656], [7.997, 9.93, 6.008], [0.973, 0.255, 7.35], [10.261, 8.978, 1.509], [5.548, 9.54, 6.873], [1.849, 6.358, 7.605], [9.815, 3.367, 5.591], [6.925, 10.591, 2.238], [7.859, 1.66, 5.354], [8.254, 7.371, 7.468], [4.97, 7.919, 3.73]], "P": [[2.689, 3.227, 3.141], [3.097, 6.73, 8.268], [5.403, 8.034, 7.067], [3.994, 3.915, 7.782], [6.382, 4.89, 0.514], [9.18, 8.542, 0.484]], "Si": [[4.38, 8.402, 2.291], [1.32, 3.458, 8.967], [11.145, 5.731, 9.01], [8.957, 2.538, 4.502], [1.053, 0.379, 8.953], [2.044, 9.689, 1.388], [9.704, 7.073, 6.779], [6.723, 10.682, 6.628], [7.728, 0.888, 9.088], [5.45, 6.587, 4.479], [8.703, 5.98, 10.701], [10.092, 10.872, 10.55], [6.706, 4.229, 3.383], [9.577, 9.856, 5.696], [5.86, 0.343, 11.261]]}}, "run_times": ["melt and quench on the learned potential PET-MAD-S 1.6 (with VASP's single points, to correct its pressure), 6 runs (101 atoms): 6,108 to 8,618 s each on 4 vCPUs (AMD EPYC).", "r²SCAN+rVV10 relaxation in VASP, 6 runs (101 atoms): 380 to 706 s each on 16 vCPUs (AMD EPYC).", "r²SCAN response to a field in VASP, 4 runs (101 atoms): 856 to 2,217 s each on 16 vCPUs (AMD EPYC, Intel Xeon).", "r²SCAN response to a field in VASP (again, by damped steps, as the Born charges had missed their sum rule), 3 runs (101 atoms): 2,319 to 3,223 s each on 16 vCPUs (AMD EPYC).", "r²SCAN+rVV10 force constants in VASP, 4 runs (101 atoms): 553 to 662 s each on 16 vCPUs (AMD EPYC).", "r²SCAN+rVV10 elastic constants in VASP, 6 runs (101 atoms): 728 to 1,139 s each on 16 vCPUs (AMD EPYC, Intel Xeon).", "HSE06 levels in VASP, 4 runs (101 atoms): 106 to 239 s each on 16 vCPUs (AMD EPYC).", "r²SCAN optical spectrum in VASP, 4 runs (101 atoms): 390 to 899 s each on 16 vCPUs (AMD EPYC, Intel Xeon)."]}